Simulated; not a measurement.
{"formula": "EuReH9", "space_group": "Cmcm", "property": "electric field gradients and quadrupole couplings", "method": {"name": "r²SCAN", "program": "dft", "known_error": "In our tests on 74 crystals, none a known magnet or with a U, 83 quadrupole couplings lay typically 10% from the measured ones, but small ones can be far off, and in four salts with nearly degenerate d orbitals Fe's Mössbauer splittings were mostly 1.6 to 3 times too large."}, "notes": ["The gradients are for atoms at rest. Vzz is the tensor's principal value of largest size. A coupling is the size of eQVzz/h, for the isotope's tabulated quadrupole moment Q (Stone, IAEA, INDC(NDS)-0833, 2021). A site's number counts its element's sites in the structure's order. The gradients are calculated with harder PAW data than usual, which can change the gradients at elements other than Re by about a tenth.", "Spin–orbit coupling is left out, which can move the gradients at and beside Eu and Re. In our tests it moved some heavy elements' by next to nothing, and Bi's in Bi₂Se₃ by over half.", "We haven't compared a gradient at Eu with measurement, so the known error doesn't cover it.", "The gradients are those of the magnetic state, whose order, uneven filling of the orbitals or slight distortion can give a site a gradient or an asymmetry that the structure's symmetry forbids. Where it makes a site's atoms differ, the largest is given. An NQR line leaves out the hyperfine field of that order, which would split it.", "Our tests had no ²H.", "The remaining notes are on the crystal's structure and ground state.", "r²SCAN can make the volume of a compound of divalent Eu 5% too small.", "r²SCAN puts europium's filled 4f states too high, so the real gap may be much wider than r²SCAN's.", "With spin–orbit coupling a gap in r²SCAN is usually too narrow, so it needn't be nearer the real one than the gap without.", "r²SCAN can choose the wrong magnetic order, or give one to a crystal that really has none."], "caution": "The crystal's structure or ground state is in some doubt; see the notes after the results.", "structure": {"cell": {"a": 4.978, "b": 8.803, "c": 8.8}, "sites": [["Eu", "4a", 0, 0, 0], ["Re", "4c", 0, 0.3342, 0.25], ["H", "4c", 0, 0.1465, 0.25], ["H", "8f", 0, 0.4292, 0.0853], ["H", "8g", 0.2419, 0.4694, 0.25], ["H", "16h", 0.2411, 0.2637, 0.1336]], "relaxed_in": "r²SCAN", "starting_structure": "a guess, made by putting other elements into another crystal's structure, and relaxing or resizing it with learned potentials"}, "values": {"sites": {"Eu": {"Vzz_1e21_V_per_m2": -5.12, "asymmetry": 0.66, "isotope": "151Eu", "quadrupole_coupling_size_MHz": 112, "highest_NQR_line_MHz": 31.3}, "Re": {"Vzz_1e21_V_per_m2": -2.14, "asymmetry": 0.37, "Vzz_axis": "along a", "isotope": "187Re", "quadrupole_coupling_size_MHz": 100, "highest_NQR_line_MHz": 29.3}, "H1": {"Vzz_1e21_V_per_m2": 1.37, "asymmetry": 0.2, "isotope": "2H", "quadrupole_coupling_size_MHz": 0.095, "highest_NQR_line_MHz": 0.076}, "H2": {"Vzz_1e21_V_per_m2": 1.21, "asymmetry": 0.26, "isotope": "2H", "quadrupole_coupling_size_MHz": 0.084, "highest_NQR_line_MHz": 0.068}, "H3": {"Vzz_1e21_V_per_m2": 1.18, "asymmetry": 0.26, "isotope": "2H", "quadrupole_coupling_size_MHz": 0.081, "highest_NQR_line_MHz": 0.066}, "H4": {"Vzz_1e21_V_per_m2": 1.14, "asymmetry": 0.17, "isotope": "2H", "quadrupole_coupling_size_MHz": 0.079, "highest_NQR_line_MHz": 0.062}}}, "ground_state": {"method": "r²SCAN", "program": "dft", "energy_above_hull_meV_per_atom": 0, "magnetic_order": "ferromagnetic", "kind_of_order_is_decided_in_this_method": false}, "notes_on_the_results": {"notes": ["By Löwdin's projections, Re's d orbitals hold 6.00 electrons, and dxy + dx²−y² − (dxz + dyz)/2 − dz² is 0.00, with z along the axis of Vzz. These counts move charge from anions to cations, so they compare only between sites with like neighbours, and to about 0.03 electron. A positive imbalance makes Vzz more positive, but uneven p orbitals, which aren't counted, often outweigh it.", "The remaining notes are on the crystal's structure and ground state.", "The magnetic order is undecided, since the lowest states are too close to rank with confidence.", "The gap depends on the order: in r²SCAN and on the same k-points, another state, with opposed spins and no net moment, has a gap that is 0.15 eV wider."]}, "run_times": {"this_property": ["r²SCAN single point with electric field gradients (22 atoms, 240 k-points, spin-polarised, 800 eV cutoff): 71 s on 16 vCPUs (Intel Xeon).", "r²SCAN single point (22 atoms, 240 k-points, spin-polarised): 20 s on 16 vCPUs (Intel Xeon).", "Together these used 24 vCPU-minutes."]}}